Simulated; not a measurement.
{"formula": "FeF3", "space_group": "Pm-3m", "property": "refractive index and optical absorption", "method": {"name": "r²SCAN+U by independent particles, moved to HSE06's gap, without excitons, local fields, phonons or spin–orbit coupling", "program": "dft", "known_error": "We have no test on magnets, and in our tests on 54 other crystals with direct gaps over 1.2 eV, it missed the refractive index measured below the gap by 3% on average."}, "notes": ["In a magnet one shift for all transitions is crude, and those within an ion's own shell, which colour many such crystals, are missing.", "The onsets share the error of HSE06's gap. In our tests on 44 magnetic insulators of 3d metals, HSE06 missed the measured gap, mostly an edge of absorption, by 0.7 eV on average, and was usually too wide.", "The remaining notes are on the crystal's structure and ground state.", "In our tests on five chlorides and bromides, the gap in r²SCAN with a U was up to 1.5 eV too narrow. We have tested no fluoride, whose gap may be several eV too narrow.", "r²SCAN+U can choose the wrong magnetic order, or give one to a crystal that really has none."], "structure": {"cell": {"a": 3.855}, "sites": [["Fe", "1a", 0, 0, 0], ["F", "3d", 0.5, 0, 0]], "relaxed_in": "r²SCAN+U (U = 2.5 eV on Fe)", "starting_structure": "a calculated one from the Materials Cloud three-dimensional crystals database, as copied in the data set Massive Atomic Diversity"}, "values": {"refractive_index_at_long_wavelengths": 1.53, "electronic_permittivity": 2.35, "refractive_index_at_589_nm": 1.56, "abbe_number": 32, "onset_of_direct_absorption_at_1_per_μm_eV": 5.58, "onset_above_band_gap_eV": 0.0, "onset_of_direct_absorption_at_10_per_μm_eV": 5.65, "direct_absorption_at_589_nm_per_μm": 0, "efficiency_of_an_ideal_solar_cell_0.5_μm_thick_by_direct_absorption_percent": 0.0}, "measured": ["Measured on FeF3 (rhombohedral, R-3c): refractive index 1.54 (single crystal, at 525 nm)."], "ground_state": {"method": "r²SCAN+U", "program": "dft", "energy_above_hull_meV_per_atom": 9, "magnetic_order": "antiferromagnetic"}, "notes_on_the_results": {"notes": ["Every transition is moved up by 1.29 eV, which makes the least direct gap 5.58 eV, as in HSE06. That is also its band gap.", "The transition across r²SCAN+U's least direct gap is weak: its Kane energy 2|p|²/m is 0.17 eV, as a mean over polarisations. That is summed over the 2 transitions within about 0.03 eV of the lowest. The first transition at that point whose mean Kane energy is 1 eV or more lies 1.02 eV higher. But absorption is strong just above that gap, so the transition across the least direct gap doesn't describe the edge.", "Up to 13 eV, the mean ε₂, smoothed, has peaks of 8.2 at 6.7 eV, 1.2 at 9.7 eV, 0.67 at 11.2 eV and 0.68 at 12.7 eV.", "The remaining notes are on the crystal's structure and ground state.", "The crystal lies 9 meV per atom above another structure of this formula, a measured one (COD 1000476) in space group R-3c."]}, "run_times": {"this_property": ["HSE06 single point (8 atoms, 4×4×4 k-mesh, spin-polarised): 8 s on 16 vCPUs (AMD EPYC).", "r²SCAN+U single point with independent-particle optics, 2 runs (8 atoms, 7×7×7 k-mesh, spin-polarised): 13 s (1 k-point for the optics, 25 empty bands) and 90 s (35 empty bands) on 4 vCPUs (AMD EPYC).", "Together these used 9.0 vCPU-minutes."]}}